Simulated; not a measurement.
{"step": "SiH2Cl2* → SiH2Cl* + Cl*", "face": "CoSi(100)", "about": "Part of a network of reactions for the thermal atomic layer deposition of CoSi on itself. The slab was cut from the crystal at rev-vdW-DF2's lattice (a = 4.419 Å), and is 7.5 Å thick, with its lowest 50% of atoms held and Co and Si outermost. In rev-vdW-DF2 it had the lowest surface energy, by only 1 to 3%, of 29 endings of 6 low-index faces that aren't polar, each in its smallest cell, at chemical potentials midway between those of the film's equilibria with its two neighbouring solids. In rev-vdW-DF2's tests of this slab with Cl, CO and an adatom, a finer k-mesh than the energies' moved an energy of adsorption by up to 0.008 eV (0.5%), a wider cell (where the site was the same) by 0.005 eV (0.3%), and more held layers by 0.01 eV (0.7%), where the percentages are of those energies' mean size. The clean slab has no moment in rev-vdW-DF2, but r²SCAN+rVV10 has a magnetic state that is 20 meV an atom lower, which isn't used.", "method": "Plane-wave PAW DFT in our DFT code. rev-vdW-DF2 made the structures and vibrations, from starts that learned potentials proposed, and r²SCAN+rVV10, optB88-vdW and RPBE are single points on those structures. optB88-vdW is close kin to rev-vdW-DF2, so their agreement shows little, and RPBE has no dispersion, so it binds large fragments too weakly. A star marks what is adsorbed. Each fragment is alone in its cell on a clean face, where a film that grows is crowded and rough. Energies are electronic, with no zero-point energy unless they say so. The slab is Co48Si48, with its lowest 48 atoms held, in a cell of 1.17 nm² by 25 Å, with a dipole correction. Its k-mesh is 2×2 shifted for structures and 3×3 for energies, which are extrapolated from a Gaussian smearing of 0.2 eV. Each energy had a search for lower electronic states. rev-vdW-DF2's also tested for a magnet, and the other methods have spin only where it found one. Wavenumbers are with the slab held still, so by the reduced mass the stretch of a bond to one of its atoms is too low, by up to about half where that atom is much the lighter. Reactants and products are each at their lowest found, and apart, from runs that aren't among those timed here. For a metal complex that any cycle doses, a whole silane, H2, O2, O3 and N2O, that is only among the forms in which it lands from the gas. Free molecules and solids were relaxed in rev-vdW-DF2 too, in cells and meshes of their own, and each method has one cutoff for them and the slab. Atoms count as bonded within 1.22 times the sum of their covalent radii plus 0.1 Å, and hollows of different stacking aren't told apart.", "search": "The learned potential PET-MAD began 18 scans and 40 guesses with the bonds half made, and refined the lowest, which it also tried at 24 other places. Another learned potential climbed from 32 copies of the lowest tops. DFT tried 4 of the lowest paths, and a lower one may exist. Moves between sites and conformers are taken to be faster than the step. One calculator jumped between all these structures, which is the likely cause of any warning on its trajectory's energy.", "known_errors": ["Against 15 barriers of small molecules on Ru, Rh, Ir and NiAl, derived from measurements (three are those of functionals that match molecular beams, one of them RPBE), the mean absolute error was 0.41 eV (46% of the mean size) in rev-vdW-DF2, 0.50 (55%) in r²SCAN+rVV10, 0.35 (39%) in optB88-vdW and 0.16 (18%) in RPBE. On average rev-vdW-DF2 put the 7 from the gas 0.56 eV (77%) too low, the 5 splittings on the surface 0.29 eV (31%) too low and the 3 recombinations 0.28 eV (22%) too high. In rev-vdW-DF2, 29 differences between them of over 0.2 eV (0.87 on average) were 58% off, and 86% had the right sign. So rev-vdW-DF2 missed our pass mark (0.2 eV and 25%, with differences under 50% off and 85% right in sign). RPBE met it. Trends between faces are barely tested. No measured case had a halogen, a precursor or a large ligand, or was on Mo or a silicide.", "A random 162 steps were searched again on PET-MAD alone, about three times as hard and from another seed. In rev-vdW-DF2 its top was over 0.1 eV lower (about 14% of a typical barrier) in 24, and that much higher in 11. Only 10 of the lower ones were converged saddles that lead to the products, and those were at most 0.5 eV lower.", "As a test of the program alone, VASP made r²SCAN+rVV10 single points on the same structures for 1099 steps of smaller fragments without spin. Its barriers differed from our DFT code's by a mean 0.004 eV (0.6% of their mean size), and by at most 0.03."], "outcome": "The top is a saddle that was converged on DFT's forces, with a negative curvature along its mode. DFT relaxations from its two sides gave the structures before and after it. Those could stop at 0.05 eV/Å, so either may be a shelf and no true minimum.", "top_above_the_reactants_eV": {"rev-vdW-DF2": 0.42, "r²SCAN+rVV10": 0.46, "optB88-vdW": 0.41, "RPBE": 0.38, "range": "0.08 eV, 19% of their mean size (0.05 eV without RPBE)"}, "top_above_the_free_molecule_eV": {"rev-vdW-DF2": -1.24, "r²SCAN+rVV10": -1.42, "optB88-vdW": -1.19, "RPBE": -0.34, "range": "1.08 eV, 103% of their mean size (0.23 eV without RPBE)", "signs": "agree"}, "reaction_energy_eV": {"rev-vdW-DF2": -0.2, "r²SCAN+rVV10": -0.28, "optB88-vdW": -0.08, "RPBE": -0.05, "range": "0.23 eV, 151% of their mean size (0.20 eV without RPBE)", "signs": "agree"}, "rates": {"about": "By transition-state theory, at kT/h over the highest in free energy of the top and the two sides, with no tunnelling, diffusion or count of equivalent paths. Where two fragments meet, a constant is per site, and is to be multiplied by both coverages. The adsorbate's atoms vibrate harmonically on a rigid slab, with imaginary modes and those under 50 cm⁻¹ raised to that, which understates the entropy of what is loosely bound.", "°C": [200, 300, 400], "forward": {"rev-vdW-DF2_zero_point_change_to_the_top_eV": -0.01, "rev-vdW-DF2_prefactor_over_the_top_at_300_°C_per_s": "8.3e+12", "log10_rate_constant_per_s": {"rev-vdW-DF2": [8.5, 9.3, 9.9], "r²SCAN+rVV10": [8.1, 9.0, 9.6], "optB88-vdW": [8.7, 9.4, 10.0], "RPBE": [9.0, 9.7, 10.2], "range": [0.9, 0.7, 0.6], "range_without_RPBE": [0.6, 0.4, 0.4]}}, "backward": {"rev-vdW-DF2_zero_point_change_to_the_top_eV": 0.01, "rev-vdW-DF2_prefactor_over_the_top_at_300_°C_per_s": "1.3e+13", "log10_rate_constant_per_s": {"rev-vdW-DF2": [6.4, 7.6, 8.4], "r²SCAN+rVV10": [5.2, 6.6, 7.5], "optB88-vdW": [7.9, 8.8, 9.4], "RPBE": [8.4, 9.2, 9.8], "range": [3.2, 2.6, 2.3], "range_without_RPBE": [2.7, 2.2, 1.9]}}, "from_the_gas": {"about": "Of an ideal gas that is trapped at every collision, and then either leaves or takes this step, on 15 sites a nm².", "collisions_per_site_and_s_at_10_Pa": [8000.0, 7300.0, 6700.0], "log10_chance_per_collision": {"rev-vdW-DF2": [0.0, 0.0, 0.0], "r²SCAN+rVV10": [0.0, 0.0, 0.0], "optB88-vdW": [0.0, 0.0, 0.0], "RPBE": [-0.9, -1.3, -1.7], "range": [0.9, 1.3, 1.7], "range_without_RPBE": [0.0, 0.0, 0.0]}}}, "in_rev-vdW-DF2": {"apart": {"SiH2Cl2*": "Si to 1 Co; H to 1 Co; Cl to 1 Co", "Cl*": "Cl to 1 Co and 1 Si", "SiH2Cl*": "Si to 2 Co and 2 Si; H to 1 Co; Cl to 1 Co"}, "along_the_path": {"before": {"eV_against_the_top_on_the_structures_mesh": -0.17, "parting_Si2–Cl5_Å": 2.35, "bonded": "Si to 1 Co and 1 Si; H to 1 Co; Cl to 1 Co"}, "top": {"eV_against_the_top_on_the_structures_mesh": 0.0, "parting_Si2–Cl5_Å": 2.92, "bonded": "Si to 1 Co and 1 Si; H to 1 Co; Cl to 1 Co"}, "after": {"eV_against_the_top_on_the_structures_mesh": -0.14, "parting_Si2–Cl5_Å": 3.68, "bonded": "Si to 1 Co and 1 Si; H to 1 Co; Cl to 1 Co"}}, "at_the_top": {"bonds_to_the_slab_Å": {"Si2–Co(s)": [2.26], "Si2–Si(s)": [2.45], "H4–Co(s)": [1.57], "Cl5–Co(s)": [2.22]}, "own_bonds_Å": {"Cl1–Si2": 2.07, "Si2–H3": 1.48, "Si2–H4": 1.71}, "bader_charge_e": -0.44, "bader_charges_e": {"Cl1": -0.74, "Si2": 1.86, "H3": -0.61, "H4": -0.44, "Cl5": -0.52}, "work_function_eV": {"clean": 4.79, "with_it": 5.21}, "d_band_centre_of_the_bonded_atoms_when_clean_eV": -1.05, "largest_move_of_a_slab_atom_Å": 0.14, "wavenumbers_cm-1": "36i 38 55 71 128 182 241 286 454 515 645 742 1077 1683 2189", "structure_Å": "Cl1 0.00 0.00 3.36; Si2 1.34 0.83 2.02; H3 2.44 1.47 2.79; H4 0.50 2.24 1.54; Cl5 3.42 -1.21 2.22; Si(s) 1.63 -0.49 -0.02; Co(s) 0.63 1.71 0.07; Co(s) 3.77 -1.49 0.05"}}, "doubts": ["Some of these results are doubtful; see the notes after them."], "notes_on_the_results": {"doubts": ["On PET-MAD the molecule broke as it landed in 21 of 112 tries, so it probably also has a faster way to split than this one."]}, "run_times": ["a search for a fragment's poses with the learned potential PET-MAD (101 atoms): 979 s on 16 vCPUs (AMD EPYC).", "a search for a step's saddles with the learned potential PET-MAD (101 atoms): 582 s on 16 vCPUs (AMD EPYC).", "rev-vdW-DF2 search for a saddle and its ends in our DFT code, with the learned potential PET-MAD choosing the steps, 2 runs (101 atoms): 511 to 1,068 s each on 16 vCPUs (AMD EPYC).", "rev-vdW-DF2 relaxation of a slab in our DFT code (96 atoms): 26 s on 16 vCPUs (AMD EPYC).", "rev-vdW-DF2 single point on a slab in our DFT code, with a search for lower electronic states, 3 runs (96 to 101 atoms): 18 to 727 s each on 16 vCPUs (AMD EPYC).", "r²SCAN+rVV10 single point on a slab in our DFT code, with a search for lower electronic states, 2 runs (96 to 101 atoms): 173 to 202 s each on 16 vCPUs (AMD EPYC).", "optB88-vdW single point on a slab in our DFT code, with a search for lower electronic states, 2 runs (96 to 101 atoms): 42 to 66 s each on 16 vCPUs (AMD EPYC).", "RPBE single point on a slab in our DFT code, with a search for lower electronic states, 2 runs (96 to 101 atoms): 36 to 68 s each on 16 vCPUs (AMD EPYC).", "searches for saddles and their ends with a learned potential, and not DFT (101 atoms): 20 s on one shared H100.", "rev-vdW-DF2 force constants of an adsorbate by finite differences in our DFT code (101 atoms): 585 s on 16 vCPUs (AMD EPYC)."]}